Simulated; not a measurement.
{"formula": "Tl2AgUBr8", "space_group": "P2/m", "property": "band gap", "method": {"name": "HSE06, without phonons or spin–orbit coupling", "program": "dft", "known_error": "We have no test on such magnets, and in our tests on four magnetic dioxides of actinides HSE06 missed the measured gap by 0.3 eV on average."}, "notes": ["Whether the gap is direct is judged in the zone of the magnetic cell, which is twice as large as the crystal's primitive cell and folds its bands.", "Spin–orbit coupling, which is left out, may narrow this gap.", "In our tests on 202 insulators with thallium, it took 0.15 eV off the gap in the median, and up to 1.0.", "The remaining notes are on the crystal's structure and ground state.", "The ground state's moments on uranium are the spins alone, without the orbital moments that spin–orbit coupling brings. The real moments on uranium, and their order, may be quite different, or they may vanish.", "r²SCAN+U can choose the wrong magnetic order, or give one to a crystal that really has none."], "caution": "The crystal's structure or ground state is in some doubt; see the notes after the results.", "structure": {"cell": {"a": 6.948, "b": 9.756, "c": 6.919, "beta": 96.4}, "sites": [["Tl", "2i", 0, 0.2279, 0], ["Ag", "1g", 0.5, 0, 0.5], ["U", "1h", 0.5, 0.5, 0.5], ["Br", "2m", 0.2795, 0, 0.1862], ["Br", "2n", 0.2821, 0.5, 0.1514], ["Br", "4o", 0.2748, 0.3002, 0.6243]], "relaxed_in": "r²SCAN+U (U = 1 eV on uranium)", "starting_structure": "a calculated one from the Alexandria database"}, "values": {"band_gap_eV": 1.72, "gap_type": "indirect", "least_direct_gap_eV": 1.79, "band_gap_with_spin_orbit_eV": null, "sizes_of_the_largest_moments_within_atomic_spheres_μB": {"U": 1.18}}, "ground_state": {"method": "r²SCAN+U", "program": "dft", "energy_above_hull_meV_per_atom": 57, "band_gap_eV": 0.9, "band_gap_with_spin_orbit_eV": 0.83, "magnetic_order": "antiferromagnetic", "kind_of_order_is_decided_in_this_method": false}, "notes_on_the_results": {"notes": ["HSE06 with spin–orbit coupling isn't set up here for magnets. The change that the coupling makes in r²SCAN+U would leave a gap of 1.65 eV, but what it does to this partly filled shell there needn't hold in HSE06.", "The remaining notes are on the crystal's structure and ground state.", "The magnetic order is undecided, since the lowest states are too close to rank with confidence."]}, "run_times": {"this_property": ["HSE06 single point with band energies, 2 runs (24 atoms, 9 k-points, bands at 5 k-points, spin-polarised): 7.3 to 9.1 min each on 32 vCPUs (Intel Xeon).", "PBEsol+U single point, 2 runs (24 atoms, 3 k-points, spin-polarised): 20 s to 3.5 min each on 4 vCPUs (Intel Xeon).", "PBEsol+U search for the lowest filling of the orbitals (24 atoms, 3 k-points, spin-polarised, light settings): 7.3 min on 4 vCPUs (Intel Xeon).", "Together these used 9.5 vCPU-hours."]}}